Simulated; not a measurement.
{"formula": "Ni2GeO4", "space_group": "Fd-3m", "property": "magnetic ordering temperature, exchange couplings and magnons", "method": {"name": "r²SCAN+U (U = 2.4 eV on Ni) fit to collinear orders' energies, with a classical Monte Carlo", "program": "The DFT code and UppASD 6.0.2", "known_error": "On oxides and fluorides with a U it was mostly too low, and came within a quarter of the measured ordering temperature for 7 of 9 in our first test but only 1 of 11 in a second, where it gave 0.1 to 2 times the measured one, and it was far too high for a ferromagnetic iodide."}, "notes": ["These values belong to the calculated collinear order, which may well not be the real one, and another order would have others.", "The couplings are from the energies of collinear orders, with the relaxed crystal held. 11 runs were made, in cells of up to 28 atoms. The k-meshes have 32 to 64 points.", "The model leaves out anisotropy, which can hold a collinear order against a small gain.", "The Curie–Weiss temperature is much rougher than an ordering temperature, and can have the wrong sign where couplings compete.", "A coupling's neighbours are the number of such pairs that an atom of its first site has, on average.", "With the same couplings, quantum spins S would have mean-field and Curie–Weiss temperatures (S + 1)/S times as large as these classical ones.", "With a U the couplings and magnons may still be too strong. Classical spins order too low, which can hide that in the temperature.", "The remaining notes are on the crystal's structure and ground state.", "In our tests on oxides of divalent Mn or Ni, the gap in r²SCAN with a U was mostly too narrow, by up to 1.8 eV.", "r²SCAN+U can choose the wrong magnetic order, or give one to a crystal that really has none."], "caution": "Some of these results are doubtful; see the notes after them.", "structure": {"origin_choice": 2, "cell": {"a": 8.239}, "sites": [["Ni", "16c", 0, 0, 0], ["Ge", "8b", 0.375, 0.375, 0.375], ["O", "32e", 0.2503, 0.2503, 0.2503]], "relaxed_in": "r²SCAN+U (U = 2.4 eV on Ni)", "starting_structure": "a calculated one from the Materials Project"}, "values": {"neel_temperature_K": null, "mean_field_temperature_K": null, "curie_weiss_temperature_K": 7.2, "model_keeps_the_order": false, "magnon_bandwidth_meV": null, "mean_spins_with_what_they_induce_μB": {"Ni": 2.0}, "chief_couplings": [{"pair": "Ni–Ni", "distance_Å": 2.91, "neighbours": 6, "spins": "33% opposed", "J_meV": 2.0}, {"pair": "Ni–Ni", "distance_Å": 5.05, "neighbours": 12, "spins": "67% opposed", "J_meV": 0.18}, {"pair": "Ni–Ni", "distance_Å": 5.83, "neighbours": 6, "spins": "67% opposed", "J_meV": -1.48}, {"pair": "Ni–Ni", "distance_Å": 5.83, "neighbours": 6, "spins": "67% opposed", "J_meV": -0.54}, {"pair": "Ni–Ni", "distance_Å": 6.51, "neighbours": 12, "spins": "33% opposed", "J_meV": -0.01}]}, "measured": ["Measured: Curie-Weiss temperature -15 K (spinel).", "Measured: Curie-Weiss temperature 0 K.", "Measured: Curie-Weiss temperature -6 K (cubic)."], "ground_state": {"method": "r²SCAN+U", "program": "dft", "energy_above_hull_meV_per_atom": 0, "magnetic_order": "antiferromagnetic"}, "notes_on_the_results": {"notes": ["They are fitted to E = −Σ J e·e over pairs of unit vectors, so a positive J favours parallel spins. There are 5 couplings, out to 6.5 Å, which take in those of longer bonds. The fit misses the energies by 0.01 meV per spin, where those energies span 12 meV per spin.", "All of one atom's couplings add up to: Ni +7.28 meV. In such a sum each counts as positive where it favours this order. In the model, parallel spins lie 2.7 meV per spin above this order, with the structure held.", "Cooled in UppASD, the model ends in a spiral or canted state, 1.3 meV per spin below this order. That gain is 26.2% of the cooled state's energy. In that state the Ni–Ni pairs at 2.91 Å that are opposed in this order have a mean cosine of +0.62, and the Ni–Ni pairs at 5.83 Å that are opposed in this order have a mean cosine of −0.05.", "In a classical Monte Carlo (UppASD) the cooled state orders at 7.4 K, against 39 K in mean field. Since that state isn't the collinear order that was calculated, neither of its temperatures is given as a value.", "The remaining notes are on the crystal's structure and ground state.", "Learned potentials relaxed some other structures of this formula and put them higher, and DFT didn't calculate them, so one may still be lower."]}, "run_times": {"this_property": ["r²SCAN+U single point, 11 runs (spin-polarised): from 9 s (14 atoms, 4×4×4 k-mesh) to 68 s (28 atoms, 36 k-points) on 4 vCPUs (AMD EPYC), summing to 6.2 min.", "UppASD, classical Heisenberg Monte Carlo temperature scan with the model's ground state (8 spins and 168 couplings per cell, supercells of some thousands of spins): 6.0 min on 16 vCPUs (AMD EPYC).", "Together these used 2.0 vCPU-hours."]}}